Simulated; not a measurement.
{"compound": "Ru(C5H4Cl)(C5H5)", "formula": "C10H9ClRu", "g_per_mol": 265.7, "ligands_with_charges_guessed_from_their_bond_lengths": {"C5H4Cl": "Clc1cc[cH-]c1, bound by 5 C in the start", "C5H5": "c1cc[cH-]c1, bound by 5 C in the start"}, "crystal": "This packing is hypothetical. The start is the measured structure of Fe(C5H4Cl)(C5H5) (at 100 K, Romanov et al., 2009, doi:10.1107/S0108270109034763; COD 2017397), with its Fe replaced by Ru. A real crystal of the compound, if there is one, may pack or join in another way, which would probably make it less volatile. Some of its sites were disordered, and only one of each was kept. As it's used here, it's in P2_1/c and is made of molecules, with 8 C10H9ClRu in a primitive cell.", "method": "Plane-wave PAW DFT in VASP 6.6.1, at 520 eV, without spin–orbit coupling. rev-vdW-DF2 relaxed the crystal, with its cell and in its starting symmetry unless a mode at Γ proved clearly unstable, and the free molecule. r²SCAN-D4, r²SCAN+rVV10 and, in all but the dearest crystals, PBE0-D4 are single points on those structures. The compound is taken to stay this crystal and to evaporate whole: melting, other crystal forms, the loss of a ligand and decomposition weren't calculated, so a value doesn't show that it can be sublimed. Each molecule is in a cube that keeps it over 9 Å from its images, with a dipole correction. The crystal's k-mesh is 2×2×1 for its energies, in a primitive cell of 7.7×11.0×20.7 Å, and repeats over at least 10.5 Å for its relaxation. PBE0's exact exchange is cut off at 7 Å in both phases. No larger or smaller molecule was tried in the vapour. Its vibrations weren't calculated, so it has no vapour pressure, and the crystal's stability is untested.", "known_errors": ["In a check against measurements, rev-vdW-DF2 met our marks for enthalpies and temperatures, but missed our mark for changes between like compounds. They're mostly halides, carbonyls, cyclopentadienyls and β-diketonates, with no amide or alkoxide. Some vibrations, single points and gases' shapes were redone after its first scores.", "On 69 measured crystals the enthalpy's mean error was 13% in rev-vdW-DF2, 13% in r²SCAN-D4, 19% in r²SCAN+rVV10 and 11% in PBE0-D4, with biases of +8%, +3%, +17% and +3%. Part of that is the measurements', as two of one compound differ by 13% on average, in the 39 that have several. In rev-vdW-DF2 the change between 92 like pairs was off by 14 kJ/mol (81% of its mean size), with the right sign in 40 of the 53 changes of 10 kJ/mol or more.", "On 29, the kelvins at which a measured pressure is reached were off by 8%, 12%, 8% and 12%, in that order of methods, and the pressures by a mean 1.0, 1.6, 1.0 and 1.7 powers of ten. For the 16 metal-organics, hypothetical packings included, log10 of the calculated pressure over the measured one averaged +1.2, +1.9, +0.1 and +2.4, and 9 M(acac)3's entropies of sublimation were 12 to 20% too high, which r²SCAN+rVV10's high enthalpies offset.", "Hypothetical packings were off by 24% in 25 enthalpies and 15% in 6 temperatures, in rev-vdW-DF2. The worst temperature, ZrBr4's, was off by -44%.", "A second DFT program, our DFT code, repeated 44 early crystals' static energies on the same structures. It differed by a mean 1.5% in r²SCAN+rVV10, but was always lower in rev-vdW-DF2: by 4 to 7% for compounds with carbon, and by up to 18% for halides.", "In small crystals, 680 eV (six tested) or finer grids (five) moved the static energies by 0.6% at most. Another 3 Å on the least vacuum and the mesh's least repeat (eleven) moved them by up to 0.3%, or 2% in SbI3. A larger cell for the vibrations moved six crystals' entropies by up to 1.6%, and their lowest optical modes by up to 7%, but in 39 whose first cell had forces of over 0.04 eV/Å it moved the entropy by up to 6%, and in 17 of those a low mode by 10 to 58%. ", "For a random 30 early molecules of over 35 atoms, a longer search of the gas's shapes, from another seed, gained at most 0.6 kJ/mol (0.3% of the static energy). "], "spin": {"net_unpaired_electrons": "0", "about": "No other spin of the crystal's own molecule was calculated."}, "sublimation": [{"change": "Ru(C5H4Cl)(C5H5), crystal → Ru(C5H4Cl)(C5H5), gas", "static_energy_kJ_per_mol": {"rev-vdW-DF2": 88.8, "r²SCAN-D4": 79.7, "r²SCAN+rVV10": 93.0, "PBE0-D4": 80.2, "range": "13.3 kJ/mol, 16% of their mean size"}, "enthalpy_at_298_K_kJ_per_mol_guessed_as_2RT_less": {"rev-vdW-DF2": 83.8, "r²SCAN-D4": 74.8, "r²SCAN+rVV10": 88.0, "PBE0-D4": 75.3, "range": "13.2 kJ/mol, 16% of their mean size"}}], "parts_of_the_first_static_energy_kJ_per_mol": {"parting_the_rigid_molecules_in_rev-vdW-DF2": 90.5, "their_relaxing_in_the_gas_in_rev-vdW-DF2": -1.7, "the_D4_term_of_r²SCAN-D4": 50.9, "the_D4_term_of_PBE0-D4": 87.7}, "in_rev-vdW-DF2": {"mean_bonds_Å": {"relaxed_crystal": {"Ru–C": 2.183}, "gas": {"Ru–C": 2.182}}, "crystal": {"density_g_per_cm3": 2.004, "short_contacts_between_molecules_Å": {"C···H": 2.63, "Cl···H": 2.75, "H···H": 2.29, "Ru···C": 4.14}, "space_group": "P2_1/c", "hall_symbol": "-P 2ybc", "cell_Å_and_degrees": [7.722, 11.043, 20.654, 90.0, 90.018, 90.0], "fractional_sites": "Ru 0.0092 0.7883 0.4306; Ru 0.4883 0.2253 0.3159; Cl 0.6817 0.5678 0.4252; Cl 0.1757 0.4369 0.3608; C 0.2430 0.6953 0.4646; C 0.2848 0.8182 0.4480; C 0.1175 0.6978 0.5157; C 0.1859 0.8968 0.4893; C 0.0824 0.8221 0.5311; C 0.8306 0.9015 0.3753; C 0.9319 0.8305 0.3310; C 0.7348 0.8204 0.4163; C 0.8994 0.7048 0.3439; C 0.7778 0.6994 0.3965; C 0.5483 0.3188 0.2255; C 0.5936 0.1934 0.2184; C 0.6520 0.3685 0.2768; C 0.7244 0.1655 0.2653; C 0.7602 0.2735 0.3017; C 0.3098 0.0882 0.3545; C 0.4211 0.1302 0.4056; C 0.2134 0.1895 0.3302; C 0.3943 0.2580 0.4138; C 0.2664 0.2936 0.3669; H 0.2965 0.6146 0.4420; H 0.3741 0.8459 0.4101; H 0.0586 0.6191 0.5385; H 0.1867 0.9954 0.4887; H 0.9916 0.8543 0.5676; H 0.8256 0.0000 0.3777; H 0.0183 0.8652 0.2936; H 0.6453 0.8441 0.4549; H 0.9529 0.6271 0.3184; H 0.4509 0.3674 0.1976; H 0.5401 0.1306 0.1829; H 0.6480 0.4616 0.2942; H 0.7847 0.0771 0.2719; H 0.8516 0.2827 0.3415; H 0.2983 0.9955 0.3372; H 0.5115 0.0753 0.4336; H 0.1171 0.1890 0.2918; H 0.4559 0.3169 0.4492"}, "gas": {"Ru(C5H4Cl)(C5H5)": {"search": "The learned potential OrbMol-v2 relaxed 16 shaken starts, with any groups turned, and no other isomer tried. DFT relaxed the shape that it has in the crystal's start, and the potential's lowest. The first ended lower, by 1.8 kJ/mol. One ring was then turned halfway to its next atom and it was relaxed again, which gained under 0.3 kJ/mol, if anything.", "ligand_atoms_at_bonding_distance": "Ru has 10 C", "dipole_D": 1.76, "structure_Å": "Ru 0.312 -0.337 0.007; Cl -2.099 2.209 -0.042; C 2.051 0.422 1.090; C 2.299 -0.936 0.699; C 1.862 1.199 -0.101; C 2.262 -0.999 -0.733; C 1.991 0.321 -1.227; C -1.315 -1.658 -0.613; C -1.278 -1.595 0.822; C -1.555 -0.336 -1.116; C -1.495 -0.234 1.220; C -1.663 0.536 0.020; H 2.019 0.798 2.110; H 2.491 -1.770 1.371; H 1.647 2.264 -0.141; H 2.420 -1.888 -1.339; H 1.905 0.607 -2.273; H -1.194 -2.555 -1.215; H -1.123 -2.437 1.493; H -1.668 -0.037 -2.155; H -1.554 0.154 2.233"}}}, "run_times": ["r²SCAN single point on a molecule, to choose its spin, in VASP (21 atoms): 51 s on 16 vCPUs (Intel Xeon).", "rev-vdW-DF2 relaxation of a crystal and its cell in VASP (168 atoms): 4,233 s on 16 vCPUs (AMD EPYC).", "single points on a crystal, up to r²SCAN+rVV10, in VASP (168 atoms): 697 s on 16 vCPUs (AMD EPYC).", "single points on a crystal, up to PBE0, in VASP (168 atoms): 4,566 s on 16 vCPUs (Intel Xeon).", "rev-vdW-DF2 single point on a molecule in its crystal's shape, in VASP, 2 runs (21 atoms): 74 to 81 s each on 16 vCPUs (AMD EPYC, Intel Xeon).", "a search of a molecule's shapes, with the learned potential OrbMol-v2 (21 atoms): 40 s on 8 vCPUs (Intel Xeon).", "rev-vdW-DF2 relaxation of a molecule in VASP, 3 runs (21 atoms): 362 to 730 s each on 16 vCPUs (AMD EPYC, Intel Xeon).", "single points on a molecule, up to r²SCAN+rVV10, in VASP (21 atoms): 331 s on 16 vCPUs (AMD EPYC).", "single points on a molecule, up to PBE0, in VASP (21 atoms): 168 s on 16 vCPUs (AMD EPYC)."]}